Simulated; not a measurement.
{"formula": "Mg4TiN4", "space_group": "P-1", "property": "self-trapping of a carrier as a small polaron", "of": {"carrier": "electron"}, "method": {"name": "r²SCAN supercell at one k-point, searched from several distortions in PBEsol, with the carrier's self-interaction avoided by taking its energy from an orbital of the distorted, neutral cell and its forces from a run with a twentieth of it", "program": "VASP 6.6.1, with our DFT code for the permittivities", "known_error": "In 34 cases in oxides and halides, of which only three were free holes, it agreed with measurement on whether a carrier traps itself."}, "notes": ["A starting distortion around a single atom was calculated for Ti and Mg, and for no other element. A lower state may have been missed, since the starting structures covered three of the four sites of Mg.", "Only a few of the crystal's bonds and sites were distorted, so a trap elsewhere isn't ruled out.", "The remaining notes are on the crystal's structure and ground state.", "The gap in r²SCAN is typically 20 to 30% too narrow, by our tests."], "structure": {"cell": {"a": 5.424, "b": 5.443, "c": 8.218, "alpha": 70.68, "beta": 83.59, "gamma": 68.87}, "sites": [["Mg", "2i", 0.2267, 0.3235, 0.2957], ["Mg", "2i", 0.2366, 0.5549, 0.9259], ["Mg", "2i", 0.242, 0.9793, 0.0867], ["Mg", "2i", 0.2548, 0.7401, 0.5028], ["Ti", "2i", 0.2222, 0.1072, 0.7301], ["N", "2i", 0.0063, 0.9148, 0.696], ["N", "2i", 0.01, 0.309, 0.8792], ["N", "2i", 0.3404, 0.3196, 0.5267], ["N", "2i", 0.4929, 0.8088, 0.8915]], "relaxed_in": "r²SCAN", "starting_structure": "a calculated one from the Materials Project"}, "values": {"trapping_energy_eV": 0.0}, "ground_state": {"method": "r²SCAN", "program": "our DFT code", "energy_above_hull_meV_per_atom": 34, "magnetic_order": "none"}, "notes_on_the_results": {"notes": ["The supercell has 72 atoms, and its images lie 10.2 Å apart. In that cell, at one mean-value k-point, away from Γ, VASP relaxed four starting distortions with PBEsol, in which none bound the electron, and then the likeliest of them with r²SCAN. In r²SCAN, at that k-point, the undistorted cell's lowest empty orbital is 46% on N, 29% on Ti and 25% on Mg, counting only what lies within spheres about the atoms, which would miss much of it if it is s-like.", "No self-trapped electron was found. From the likeliest starting structure it spread too far to count as localised in both functionals, even when the forces that it exerts on the atoms were artificially increased. So the trapping energy is given as 0. A large polaron, wider than the cell, isn't ruled out."]}, "run_times": {"this_property": ["Our DFT code, r²SCAN single point (18 atoms, 60 k-points): 14 s on 4 vCPUs (Intel Xeon 6975P-C).", "Our DFT code, r²SCAN DFPT Γ-point phonons, permittivity and Born charges with their ground state (18 atoms, 75 k-points, further k-points of its own for the field's response): 61 s on 16 vCPUs (AMD EPYC).", "pydefect, finite-size charge corrections: 4 s on 4 vCPUs (AMD EPYC)."]}}